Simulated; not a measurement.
{"conductor": "WSi2 (C11b)", "boundary": "(323) twin boundary", "disorientation_deg": 44, "series": ["The resistance of grain boundaries in WSi2 (C11b): twins by 180° about the boundary's normal", "The resistance of the (323) twin boundary in C11b conductors"], "method": "Landauer transmission at zero bias between two semi-infinite perfect crystals, from plane-wave PAW DFT in our DFT code, in r²SCAN, PBEsol, LAK (the meta-GGA of Lebeda, Aschebrock and Kümmel) and PBEsol+SOC (with spin–orbit coupling), all on one structure. The junction's potential comes from a slab of 249 atoms, with about 25 Å or more of each crystal, k-points that span 57 Å or more, Fermi–Dirac occupations at 300 K and no search for lower electronic states. Each crystal's potential comes from a bulk run of its own. The plane waves fade out smoothly around 330 eV in r²SCAN, 330 eV in PBEsol, 570 eV in LAK and 330 eV in PBEsol+SOC. The conductance per area, G, is averaged over the electrons' energies at 300 K, with the atoms at rest, and is summed over 1,324 inequivalent k-points in r²SCAN, which the program refined. With G₁ and G₂ the perfect crystals' ballistic conductances, the specific resistance is 1/G − (1/G₁ + 1/G₂)/2, a formula that takes the arriving electrons' directions to be randomised. 1 fΩ m² is 10⁻¹⁵ Ω m². In r²SCAN, PBEsol, LAK and PBEsol+SOC we left out the program's second self-consistent run, at 300 K and on refined k-points.", "structure_found_by": "The clean boundary is flat, ordered and at 0 K. 358 trials on interatomic potentials, ranked by the learned potential PET-MAD, proposed its forms, at the crystal's own composition. r²SCAN relaxed the best in a periodic bicrystal, whose boundaries are about 13 Å apart, and this is the lowest that ended soundly, or the simplest that ties with it. It was then set between two perfect crystals at r²SCAN's lattice, which were held at the offset of that bicrystal's grains, and r²SCAN relaxed the 20 Å between them again, in a slab with about 7 Å or more of each.", "tests": "On 15 ordered grain boundaries in 11 conductors, 25 Å of each crystal in the slab changed the resistance by at most 0.5%. Relaxing a region about 10 Å thicker around each of those boundaries changed its resistance by at most 2%. As a second code, SIESTA with TBtrans repeated 200 of our smaller ordered boundaries in PBEsol, on the same structures and by the same formula. Of those, 95 had a guest, and 183 were drawn at random. It gave no result on 2 more. Our DFT code's whole resistance differed from SIESTA's by a median 1.3%, and by at most 20%.", "lab_check": "We found no usable measurement of the resistance of a boundary or fault in such a compound. On elemental metals' clean boundaries this method missed its lab check, as in earlier studies, since real polycrystals resisted up to several times as much.", "doubts": ["Some of these results are doubtful; see the notes after them."], "results": {"r²SCAN": {"specific_resistance_fOhm_m2": 16.2, "conductance_per_fOhm_m2": 0.043, "perfect_crystal's_ballistic_conductance_per_fOhm_m2": 0.142, "percent_of_channels_reflected": 69.7, "program's_estimate_of_the_k_sum's_error_in_the_conductance_percent": 0.8}, "PBEsol": {"specific_resistance_fOhm_m2": 14.1, "conductance_per_fOhm_m2": 0.04825, "perfect_crystal's_ballistic_conductance_per_fOhm_m2": 0.151, "percent_of_channels_reflected": 68.0, "program's_estimate_of_the_k_sum's_error_in_the_conductance_percent": 0.8}, "LAK": {"specific_resistance_fOhm_m2": 17.2, "conductance_per_fOhm_m2": 0.0408, "perfect_crystal's_ballistic_conductance_per_fOhm_m2": 0.137, "percent_of_channels_reflected": 70.3, "program's_estimate_of_the_k_sum's_error_in_the_conductance_percent": 0.8}, "PBEsol+SOC": {"specific_resistance_fOhm_m2": 13.8, "conductance_per_fOhm_m2": 0.04839, "perfect_crystal's_ballistic_conductance_per_fOhm_m2": 0.145, "percent_of_channels_reflected": 66.7, "program's_estimate_of_the_k_sum's_error_in_the_conductance_percent": 0.7}}, "range_across_methods_as_percent_of_their_mean": 22.4, "resistivity_that_one_such_boundary_across_a_line_every_10_nm_would_add_uOhm_cm": {"r²SCAN": 162, "PBEsol": 141, "LAK": 172, "PBEsol+SOC": 138}, "copper_calculated_likewise": {"boundary": "Σ5 (210)[001] symmetric tilt boundary", "specific_resistance_fOhm_m2": {"r²SCAN": 0.142, "PBEsol": 0.14, "LAK": 0.146}, "this_boundary's_over_that": {"r²SCAN": 110, "PBEsol": 100, "LAK": 120}}, "the_boundary": {"about": "In r²SCAN, for the clean boundary in the periodic bicrystal. A bond joins unlike atoms within 3.27 Å. An atom is disturbed if its neighbours lie, as a root mean square, over a tenth of the shortest bond from their places in either grain.", "lattice_constants_A": [3.212, 3.212, 7.804], "energy_J_m2": 1.658, "excess_volume_A3_per_A2": 0.19, "repeat's_area_A2": 47.8, "the_boundary's_plane_is": "no mirror or glide plane", "disturbed_atoms_per_nm2": 37.7, "net_bonds_missing_per_nm2": 12.6, "shortest_distances_A": {"bicrystal": {"Si–Si": 2.4, "Si–W": 2.47, "W–W": 2.73}, "bulk": {"Si–Si": 2.58, "Si–W": 2.61, "W–W": 3.21}}}, "its_electrons": {"method": "r²SCAN", "percent_reflected_at_0.15_eV_below_the_Fermi_level_at_it_and_0.15_eV_above": [66, 70, 66], "least_and_most_Bader_charge_e": {"between_the_crystals": {"Si": [-0.13, 0.0], "W": [0.06, 0.21]}, "in_the_lower_crystal": {"W": 0.08, "Si": -0.04}}}, "structure": {"repeat_in_the_plane_A": [[5.4416, -5.6593, 0.0], [2.9971, 5.6593, 0.0]], "lower_crystal": {"fills_the_heights_below_A": 3.334, "vectors_A": [[-2.9971, -5.6593, 0.0], [5.4416, -5.6593, 0.0], [1.2223, -4.2924, 0.8427]], "atoms_A": [["W", 6.317, 3.453, 5.441], ["Si", 3.9, 2.932, 6.288], ["Si", 1.517, 2.417, 7.123]]}, "atoms_between_A": [["Si", 4.51, 2.61, 3.746], ["W", 6.315, 0.721, 3.755], ["Si", 2.678, 4.49, 3.757], ["Si", 5.732, -1.685, 4.592], ["W", 2.095, 2.088, 4.6], ["Si", 3.899, 0.197, 4.598], ["Si", 1.511, -0.317, 5.435], ["W", 3.318, -2.208, 5.444], ["Si", 5.121, -4.094, 5.451], ["Si", 5.735, 1.048, 6.274], ["W", 7.533, -0.837, 6.282], ["Si", 3.9, 2.932, 6.279], ["W", 3.315, 0.527, 7.118], ["Si", 1.509, 2.414, 7.12], ["Si", 5.114, -1.36, 7.13], ["Si", 2.735, -1.871, 7.976], ["W", 4.539, -3.768, 7.981], ["Si", 0.899, 0.002, 7.992], ["Si", 5.126, 1.382, 8.784], ["W", 3.31, 3.266, 8.792], ["Si", 6.95, -0.511, 8.804], ["Si", 2.702, 0.854, 9.637], ["W", 4.527, -1.016, 9.674], ["Si", 6.331, -2.917, 9.685], ["W", 0.313, 0.332, 10.492], ["Si", 2.11, -1.555, 10.504], ["Si", 3.972, -3.404, 10.586], ["W", 4.483, 1.665, 11.253], ["Si", 2.744, 3.539, 11.256], ["Si", 6.341, -0.146, 11.273], ["Si", 3.904, -0.704, 12.19], ["Si", 2.059, 1.209, 12.2], ["W", 5.78, -2.563, 12.225], ["Si", 5.805, 1.028, 13.298], ["W", 7.58, -0.841, 13.341], ["Si", 3.878, 2.961, 13.342], ["Si", 5.155, -4.185, 14.001], ["Si", 1.553, -0.392, 14.048], ["W", 3.335, -2.244, 14.1], ["Si", 5.734, -1.746, 14.857], ["W", 2.107, 2.012, 14.864], ["Si", 3.903, 0.136, 14.923], ["W", 6.31, 0.653, 15.733], ["Si", 4.524, 2.538, 15.759], ["Si", 2.702, 4.435, 15.769], ["Si", 3.927, -2.6, 16.568], ["Si", 5.748, -4.478, 16.576], ["W", 2.113, -0.713, 16.602], ["Si", 2.698, 1.686, 17.412], ["W", 6.341, -2.092, 17.415], ["Si", 4.533, -0.198, 17.428], ["W", 5.118, 2.202, 18.277], ["Si", 6.917, 0.317, 18.281], ["Si", 3.315, 4.094, 18.287], ["W", 0.896, 0.84, 19.109], ["Si", 2.7, -1.05, 19.113], ["Si", 4.536, -2.932, 19.121], ["Si", 6.92, -2.419, 19.952], ["W", 5.118, -0.531, 19.951], ["Si", 3.314, 1.36, 19.961], ["Si", 5.699, 1.876, 20.795], ["W", 3.895, 3.765, 20.797], ["Si", 7.534, -0.007, 20.81], ["Si", 1.478, 0.509, 21.64], ["W", 5.117, -3.261, 21.641], ["Si", 3.313, -1.375, 21.652], ["Si", 5.699, -0.859, 22.484], ["W", 3.895, 1.031, 22.481], ["Si", 2.091, 2.921, 22.494]], "upper_crystal": {"fills_the_heights_above_A": 22.906, "vectors_A": [[2.9971, 5.6593, 0.0], [-5.4416, 5.6593, 0.0], [-1.2223, 4.2924, 0.8427]], "atoms_A": [["W", 2.122, -3.453, 18.271], ["Si", 4.539, -2.932, 19.118], ["Si", 6.922, -2.417, 19.953]]}}, "notes_on_the_results": {"doubts": ["In r²SCAN, PBEsol, LAK and PBEsol+SOC: a crystal has few channels. ", "In the transmission's longer slab r²SCAN leaves a force of 0.12 eV/Å on a relaxed atom."]}, "run_times": ["r²SCAN relaxation between two leads, in our DFT code (117 atoms): 11 s on one H200.", "r²SCAN transmission in our DFT code (249 atoms): 278 s on one H100.", "PBEsol transmission in our DFT code (249 atoms): 281 s on one H100.", "LAK transmission in our DFT code (249 atoms): 436 s on one H100.", "PBEsol+SOC transmission in our DFT code (249 atoms): 1,455 s on one H100."]}